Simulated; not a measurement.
{"formula": "KCN", "space_group": "Pmmn", "property": "the elastic constants, and the bulk, shear and Young's moduli", "method": {"name": "small strains, starting from the crystal as relaxed in r²SCAN+D3", "program": "our DFT code", "run_in": "r²SCAN+D3", "as_run": ["Our DFT code strained the relaxed crystal, in r²SCAN+D3."], "by_quantity": ["bulk modulus: r²SCAN+D3, Hill's mean", "elastic constant C₁₁, elastic constant C₁₂, elastic constant C₁₃, elastic constant C₃₃, elastic constant C₄₄, elastic constant C₆₆: r²SCAN+D3; in the model cell's axes, which needn't be the real crystal's"], "in_general": "The cell is strained slightly along each independent direction, its atoms are relaxed, and the elastic constants are read from the stresses, in the ground state's own method and magnetic order. The moduli are Hill's means for a dense polycrystal at 0 K. They say how a perfect crystal gives at first, and nothing of when it yields or breaks. Our DFT code, VASP or ABINIT gives the forces and stresses, and our own scripts fit the constants to them. Outside our DFT code they also relax the atoms, and they correct VASP's stress for its cutoff.", "caveats": ["At room temperature it is cubic, with its CN ions oriented at random. This is the ordered orthorhombic form that it takes when cold."]}, "notes": ["Our DFT code strained the relaxed crystal, in r²SCAN+D3."], "caution": "Some of these results are doubtful; see the notes after them.", "structure": {"origin_choice": 2, "cell": {"a": 4.152, "b": 6.023, "c": 5.289}, "sites": [["K", "2a", 0.25, 0.25, 0.223], ["C", "2b", 0.25, 0.75, 0.3622], ["N", "2b", 0.25, 0.75, 0.1413]], "relaxed_in": "r²SCAN+D3", "starting_structure": "a calculated one from the Materials Cloud three-dimensional crystals database, as copied in the data set Massive Atomic Diversity"}, "values": {"bulk_modulus_in_GPa": 19, "shear_modulus_in_GPa": 6, "Young's_modulus_in_GPa": 17}, "notes_on_the_results": {"notes": ["Elastic constants in GPa (atoms relaxed under strains of about 1%, x along a and y in the plane of a and b): C₁₁ = 29.0, C₁₂ = 3.4, C₁₃ = 22.4, C₂₂ = 39.9, C₂₃ = 4.9, C₃₃ = 42.5, C₄₄ = 3.2, C₅₅ = 3.6, C₆₆ = 4.2.", "A polycrystal, by Hill's mean: bulk modulus 18.6 GPa, shear modulus 6.2 GPa, Young's modulus 16.8 GPa, Poisson's ratio 0.35. The crystal is so anisotropic that the mean is only a rough guide, since Reuss's and Voigt's bounds put the shear modulus between 4.8 and 7.6 GPa."]}, "run_times": {"this_calculation": ["Our DFT code, r²SCAN+D3 relaxation in a fixed cell for the elastic constants, 7 runs (6 atoms, 144 k-points): from 14 s (3 steps) to 33 s (6 steps) on 4 vCPUs, summing to 3.0 min."]}}